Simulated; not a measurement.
{"formula": "RbSmSe2", "space_group": "R-3m", "property": "Seebeck coefficient against doping and temperature", "of": {"carriers": "electrons"}, "method": {"name": "Boltzmann equation at a constant relaxation time, on r²SCAN's bands with spin–orbit coupling and without rVV10", "program": "VASP 6.6.1 and BoltzTraP2 26.3.1", "known_error": "In our only tests with gaps over 1 eV in r²SCAN, on three oxides and TiCoSb, whose gaps reach 2.2 eV, it fell short of all 14 measured coefficients, typically by a third."}, "notes": ["The bands are VASP's, with its own PAW files, since our DFT code can't give spin–orbit coupling with the PAW files that we made to hold 4f in the core. So their gap without the coupling can differ from the ground state's.", "BoltzTraP2 interpolated the bands from 270 k-points that symmetry leaves distinct, and misses further points near the edges by about 1 meV.", "Each mass is that of one parabolic band with as many electrons and the same conductivity or Seebeck coefficient.", "The values without an axis are for grains of all orientations side by side.", "While one sign of carrier conducts, the coefficient depends on how the relaxation time changes with energy, and not on its length. The second set of values has scattering in proportion to the density of states, which in doped crystals missed measurements by more, nearly always falling short, and sometimes had the wrong sign.", "The highest power factor is sought among the dopings of 10¹⁷ to 10²¹ per cm³ that give the coefficient the carriers' own sign, and leave the Fermi level within 0.5 eV of the gap.", "Doping only moves the Fermi level in the static crystal's bands, which is crude at 10²¹ per cm³. Phonon drag and polarons are left out, and whether the crystal can be so doped or so heated isn't calculated.", "The remaining notes are on the crystal's structure and ground state.", "Sm is calculated as trivalent, with its 4f electrons held in the core, so their moment and levels are left out. Its PAW file is pslibrary's, regenerated with an added f projector that was set by agreement with VASP.", "Sm's empty 4f level may really lie below the conduction band, and narrow the gap.", "The gap in r²SCAN+rVV10 is usually too narrow, unless a real 4f level lies inside it."], "values": {"net_doping_per_cm3": [1e+18, 1e+19, 1e+20, 1e+21], "seebeck_coefficient_microvolt_per_K": {"300 K": [-531, -334, -153, -42], "600 K": [-623, -425, -234, -83], "900 K": [-678, -480, -286, -117]}, "seebeck_coefficient_with_scattering_by_density_of_states_microvolt_per_K": {"300 K": [-479, -284, -113, -19], "600 K": [-570, -373, -184, -43], "900 K": [-622, -424, -231, -70]}, "seebeck_coefficient_by_axis_microvolt_per_K": {"a": {"300 K": [-532, -335, -154, -44], "600 K": [-626, -428, -236, -87], "900 K": [-683, -485, -291, -124]}, "c": {"300 K": [-528, -332, -150, -35], "600 K": [-615, -417, -225, -65], "900 K": [-662, -463, -268, -88]}}, "conductivity_over_relaxation_time_1e18_per_ohm_m_s": {"300 K": [0.053, 0.53, 5.2, 46], "600 K": [0.05, 0.5, 5.0, 44], "900 K": [0.048, 0.48, 4.7, 43]}, "conductivity_over_relaxation_time_by_axis_1e18_per_ohm_m_s": {"a": {"300 K": [0.06, 0.6, 5.9, 54], "600 K": [0.058, 0.58, 5.7, 53], "900 K": [0.056, 0.56, 5.5, 52]}, "c": {"300 K": [0.039, 0.39, 3.8, 29], "600 K": [0.036, 0.35, 3.5, 27], "900 K": [0.032, 0.32, 3.1, 25]}}, "fermi_level_above_the_conduction_band_bottom_eV": {"300 K": [-0.09, -0.03, 0.05, 0.25], "600 K": [-0.24, -0.12, 0.01, 0.24], "900 K": [-0.42, -0.24, -0.05, 0.22]}, "conductivity_mass_in_electron_masses": {"300 K": [0.53, 0.53, 0.54, 0.62], "600 K": [0.56, 0.56, 0.57, 0.64], "900 K": [0.59, 0.59, 0.6, 0.66]}, "seebeck_mass_in_electron_masses": {"300 K": [1.3, 1.3, 1.4, 1.4], "600 K": [1.4, 1.4, 1.4, 1.4], "900 K": [1.4, 1.4, 1.4, 1.5]}, "highest_power_factor_over_relaxation_time_1e10_W_per_m_K2_s": {"300 K": 12, "600 K": 34, "900 K": 60}, "doping_at_that_power_factor_per_cm3": {"300 K": 1e+20, "600 K": 4e+20, "900 K": 7e+20}, "seebeck_coefficient_at_that_power_factor_microvolt_per_K": {"300 K": -130, "600 K": -136, "900 K": -138}, "gap_of_these_bands_eV": 2.07}, "structure": {"cell": {"a": 4.277, "c": 23.718}, "sites": [["Rb", "3a", 0, 0, 0], ["Sm", "3b", 0, 0, 0.5], ["Se", "6c", 0, 0, 0.2337]], "relaxed_in": "r²SCAN+rVV10", "starting_structure": "a measured one from the Crystallography Open Database"}, "ground_state": {"method": "r²SCAN+rVV10", "program": "our DFT code", "energy_above_hull_meV_per_atom": 0, "magnetic_order_without_4f_moments": "none"}, "notes_on_the_results": {"notes": ["The bands have a gap of 2.07 eV, against a gap of 2.23 eV without spin–orbit coupling. The 4f electrons of Sm are held in the core. That leaves out their moments, which would scatter the carriers, and their levels, which may lie in the gap and trap them.", "Within 0.3 eV of their bottom, the conduction bands have minima at the zone-boundary point k = (0, 0.5, 1) (3 valleys). Here k is in the reciprocal axes of the conventional cell. Valleys with a barrier of under 15 meV between them count as one."]}, "run_times": {"this_property": ["VASP, r²SCAN single point, 2 runs (4 atoms): 24 s (49 k-points, light settings) and 39 s (196 k-points) on 4 vCPUs (AMD EPYC).", "VASP, r²SCAN single point with band energies (4 atoms, 81 k-points, bands at 59 k-points): 75 s on 4 vCPUs (AMD EPYC).", "VASP, r²SCAN+SOC single point with band energies, 3 runs (4 atoms, 81 k-points): from 9.6 min (bands at 48 k-points) to 18 min (bands at 143 k-points) on 4 vCPUs (AMD EPYC), summing to 43 min.", "BoltzTraP2, band interpolation and Boltzmann transport (4 atoms, 5 bands, 270 irreducible k-points): 5 s on 4 vCPUs (Intel Xeon).", "BoltzTraP2, band interpolation and search for valleys (4 atoms, 5 bands, 270 irreducible k-points): 3 s on 4 vCPUs (Intel Xeon).", "Together these used 3.0 vCPU-hours."]}}